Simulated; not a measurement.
{"formula": "HfZrTi2P2", "space_group": "I4mm", "property": "plasma frequency and Fermi velocity", "method": {"name": "r²SCAN", "program": "The DFT code and BoltzTraP2 26.3.1", "known_error": "In our tests on 28 metals, its plasma frequencies missed the measured ones by 13% in the median and were mostly too high, most of all in the magnets Fe and FeSn, at 1.7 and 2.6 times the measured."}, "notes": ["BoltzTraP2 interpolated the bands from 1380 irreducible k-points. The sums over the Fermi surface are at 300 K, without spin–orbit coupling. The plasma frequency is Drude's, unscreened. All electrons are taken to have one mean free path λ, which isn't calculated. Correlations that make electrons heavier are left out."], "values": {"plasma_frequency_eV": 3.72, "rms_fermi_velocity_1e5_m_per_s": 4.6, "resistivity_times_mean_free_path_1e-16_ohm_m2": 17.2, "lowest_plasma_frequency_eV": 2.1, "highest_plasma_frequency_eV": 4.31, "resistivity_times_mean_free_path_along_best_axis_1e-16_ohm_m2": 12.9, "resistivity_times_mean_free_path_along_worst_axis_1e-16_ohm_m2": 52.4}, "structure": {"cell": {"a": 3.678, "c": 14.412}, "sites": [["Hf", "2a", 0, 0, 0], ["Zr", "2a", 0, 0, 0.3582], ["Ti", "4b", 0, 0.5, 0.1783], ["P", "2a", 0, 0, 0.5494], ["P", "2a", 0, 0, 0.8077]], "relaxed_in": "r²SCAN", "starting_structure": "a calculated one, made by putting other elements into a structure from the Materials Project or the Crystallography Open Database and relaxing it with the learned potential PET-OMat"}, "ground_state": {"method": "r²SCAN", "program": "dft", "energy_above_hull_meV_per_atom": 9, "magnetic_order": "none"}, "notes_on_the_results": {"notes": ["The plasma frequency is 4.31 eV in the ab plane and 2.10 along c, with a root mean square of 3.72. On their own k-mesh, these sums have 0.41 states per eV and atom at the Fermi level.", "The resistivity times λ is 12.9 × 10⁻¹⁶ Ω m² in the ab plane and 52.4 along c, with a harmonic mean of 17.2."]}, "run_times": {"this_property": ["r²SCAN single point with band energies, 5 runs (6 atoms, 512 k-points): from 21 s (bands at 87 k-points) to 41 s (bands at 320 k-points) on 4 vCPUs (AMD EPYC), summing to 2.6 min.", "r²SCAN single point with band energies, 2 runs (6 atoms, 512 k-points): 19 s (bands at 525 k-points) and 22 s (bands at 1,380 k-points) on 16 vCPUs (AMD EPYC).", "BoltzTraP2, band interpolation and Boltzmann transport, 4 runs (6 atoms, 4 bands): from 4 s (212 irreducible k-points) to 16 s (1,380 irreducible k-points) on 4 vCPUs (AMD EPYC), summing to 31 s.", "Together these used 24 vCPU-minutes."]}}